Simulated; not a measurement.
{"formula": "Sr2PtO3", "space_group": "Immm", "property": "phonon spectrum", "method": {"name": "harmonic phonons by finite displacements in r²SCAN", "program": "Our DFT code for the forces and phonopy 4.13 for the interpolation, with our own scripts for the force constants and sums", "known_error": "In our tests of r²SCAN, 11 of 136 crystals with a measured structure had an imaginary mode, and in 7 crystals whose lowest mode was at 20i to 73i cm⁻¹, VASP's lay within 9 cm⁻¹ of it."}, "notes": ["The force constants are from frozen waves at 12 distinct wavevectors, on a superlattice that is at least 10 Å across.", "The LO–TO splitting is from Born charges and ε∞ found by perturbation theory in our DFT code with r²SCAN.", "The optical frequencies at Γ are without the shift of the longitudinal modes.", "The zone's boundary is listed only where a wave doubles the cell.", "The dispersion's lines are in the reciprocal axes of the conventional cell, and run from Γ up to the wave that doubles the primitive cell. A point with * is interpolated, which is least sure for the lowest branches, and can make a real mode imaginary. At ζ = 0 the longitudinal modes have their shift for that direction.", "A negative frequency is an imaginary one.", "Wavevectors q are in the reciprocal axes of the conventional cell.", "The values leave out spin–orbit coupling."], "caution": "Some of these results are doubtful; see the notes after them.", "values": {"has_imaginary_modes": true, "most_imaginary_frequency_cm-1": -172, "most_imaginary_at": "Γ", "highest_frequency_cm-1": 852, "optical_frequencies_at_gamma_cm-1": [-172, 101, 116, 116, 118, 159, 185, 188, 209, 250, 252, 304, 477, 582, 645], "highest_longitudinal_frequency_at_gamma_cm-1": 762, "frequencies_at_zone_boundary_cm-1": {"q = (0, 0, 1)": [-169, 8, 54, 67, 81, 86, 124, 127, 164, 176, 186, 230, 233, 260, 316, 575, 616, 645], "q = (0, 1/2, 1/2)": [-153, -142, 99, 112, 121, 133, 136, 137, 183, 189, 204, 228, 273, 351, 377, 521, 572, 834], "q = (1/2, 1/2, 0)": [-147, 71, 96, 124, 127, 130, 160, 166, 171, 173, 212, 236, 279, 299, 338, 501, 566, 827], "q = (1/2, 0, 1/2)": [-125, -66, 83, 96, 99, 110, 125, 138, 173, 203, 206, 267, 305, 330, 339, 507, 571, 643]}, "dispersion_cm-1": {"(ζ, 0, 0)": {"ζ = 0": [-172, 0, 0, 0, 101, 116, 116, 118, 185, 187, 188, 209, 252, 304, 328, 477, 582, 645], "ζ = 1/4*": [-146, 13, 59, 68, 93, 110, 118, 138, 176, 186, 213, 252, 263, 314, 344, 480, 572, 670], "ζ = 1/2": [-124, -66, 83, 94, 100, 114, 123, 137, 174, 196, 215, 267, 295, 330, 347, 506, 571, 643], "ζ = 3/4*": [-145, -51, 82, 91, 93, 99, 122, 160, 168, 179, 195, 246, 263, 305, 326, 548, 583, 676], "ζ = 1": [-169, 8, 54, 67, 81, 86, 124, 127, 164, 176, 186, 230, 233, 260, 316, 575, 616, 645]}, "(0, ζ, 0)": {"ζ = 0": [-172, 0, 0, 0, 101, 116, 118, 155, 159, 185, 188, 209, 250, 252, 336, 477, 582, 762], "ζ = 1/4*": [-162, -82, 60, 85, 118, 120, 121, 151, 162, 180, 197, 211, 261, 303, 368, 491, 580, 803], "ζ = 1/2": [-153, -143, 99, 111, 120, 132, 137, 141, 184, 184, 203, 232, 273, 339, 386, 520, 573, 834], "ζ = 3/4*": [-159, -104, 76, 92, 98, 127, 143, 153, 164, 178, 188, 188, 267, 312, 348, 549, 564, 771], "ζ = 1": [-169, 8, 54, 67, 81, 86, 124, 127, 164, 176, 186, 230, 233, 260, 316, 575, 616, 645]}, "(0, 0, ζ)": {"ζ = 0": [-172, 0, 0, 0, 103, 116, 116, 118, 159, 188, 209, 229, 250, 252, 304, 582, 624, 645], "ζ = 1/4*": [-172, 16, 19, 39, 95, 110, 114, 121, 160, 186, 208, 229, 248, 252, 306, 581, 623, 645], "ζ = 1/2": [-171, 32, 38, 62, 87, 101, 105, 124, 161, 182, 202, 230, 241, 256, 311, 579, 620, 645], "ζ = 3/4*": [-170, 37, 46, 55, 90, 93, 111, 126, 163, 178, 193, 230, 235, 259, 315, 576, 617, 645], "ζ = 1": [-169, 8, 54, 67, 81, 86, 124, 127, 164, 176, 186, 230, 233, 260, 316, 575, 616, 645]}}, "density_of_states": {"bin_width_cm-1": 50, "percent_of_modes": [1, 9, 21, 17, 7, 8, 8, 2, 0, 1, 4, 6, 0, 1, 1, 1, 2, 0], "percent_imaginary": 10.3}, "mean_frequency_cm-1": null, "zero_point_energy_meV_per_atom": null, "vibrational_entropy_J_per_K_mol_atoms": null, "isochoric_heat_capacity_J_per_K_mol_atoms": null}, "structure": {"cell": {"a": 3.579, "b": 4.001, "c": 12.78}, "sites": [["Sr", "4i", 0, 0, 0.3532], ["Pt", "2a", 0, 0, 0], ["O", "2d", 0.5, 0, 0.5], ["O", "4i", 0, 0, 0.1611]], "relaxed_in": "r²SCAN", "starting_structure": "a calculated one, made by putting other elements into a structure from the Materials Project or the Crystallography Open Database and relaxing it with the learned potential PET-OMat"}, "ground_state": {"method": "r²SCAN", "program": "our DFT code", "energy_above_hull_meV_per_atom": 22, "magnetic_order": "none"}, "notes_on_the_results": {"notes": ["There are imaginary modes at 12 of the 12 wavevectors that were calculated. The lowest calculated mode is 172i cm⁻¹ at Γ. It has 71% of its kinetic energy on O and 22% on Pt, and moves the atoms mostly along a. O moves furthest. So the crystal would distort at 0 K, unless zero-point motion prevents it. Heat can make such a structure stable, which harmonic phonons can't show.", "The sums over the modes don't count as values, since they need every mode to be real. With every imaginary mode, which is 10.3% of all, taken as a real one of the same size, the sums over the zone give a mean frequency of 249 cm⁻¹, a zero-point energy of 46.3 meV per atom, and at 298 K an entropy of 28.3 and a heat capacity of 21.5 J/(K·mol of atoms). The lowest gap in the spectrum runs from 387 to 477 cm⁻¹.", "The remaining notes are on the crystal's structure and ground state.", "The crystal's relaxation began in space group Imm2 with 6 atoms in the primitive cell, and ended within 0.03 Å of the higher symmetry of space group Immm.", "In our tests on compounds of Rh, Ir, Pd, Pt or Au with oxygen or a halogen, so narrow a gap in r²SCAN was typically 45 to 65% narrower than HSE06's, which may itself be too wide."]}, "run_times": {"this_property": ["Our DFT code, r²SCAN single point, 9 runs (6 atoms, 576 k-points): 16 to 37 s each on 4 vCPUs (AMD EPYC), summing to 5.0 min.", "Our DFT code, r²SCAN single point, 55 runs: from 12 s (12 atoms, 288 k-points) to 41 s (24 atoms, 144 k-points) on 16 vCPUs, summing to 23 min.", "Our DFT code, r²SCAN DFPT permittivity and Born charges with their ground state (6 atoms, 243 k-points, further k-points of its own for the field's response): 33 s on 16 vCPUs (AMD EPYC).", "phonopy, phonon spectrum and thermal properties from given force constants (6 atoms): 3 s on 4 vCPUs (AMD EPYC).", "phonopy, phonon density of states from given force constants (6 atoms): 2 s on 4 vCPUs (AMD EPYC).", "phonopy, phonon dispersion from given force constants (6 atoms): 2 s on 4 vCPUs (AMD EPYC).", "Together these used 6.7 vCPU-hours."]}}